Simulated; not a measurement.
{"formula": "Sb2S2.688Se0.312", "space_group": "Pnma", "property": "random alloy", "of": {"alloy": "Sb2(S1-xSex)3", "x": 0.104}, "method": {"name": "r²SCAN+rVV10 on a special quasirandom cell of 80 atoms, at 0 K and without the entropy of mixing; the gap is HSE06's without spin–orbit coupling, self-consistent on one k-point, plus what a dense mesh adds in the end members, and with degenerate band edges averaged", "program": "The DFT code, and icet 4.0 for the arrangement", "known_error": "In our tests on 150 semiconductors to which it gave 1 to 4 eV, HSE06 missed the measured gap by 0.3 eV on average, and was up to about 1 eV too narrow in ionic ones; in 15 alloys, mostly of tetrahedral semiconductors, its bowing was 0.2 eV off on average."}, "notes": ["A point with no name holds a band edge of an end member, and in the alloy may lie on a valley's slope.", "The gap with spin–orbit coupling is HSE06's, less the 0.04 eV that the coupling takes from the end members' gaps in r²SCAN+rVV10, in proportion.", "Se could take 3 kinds of site, and which it prefers wasn't sought.", "Coordinates of k are in the reciprocal axes of the conventional cell."], "values": {"band_gap_eV": 1.77, "band_gap_with_spin_orbit_eV": 1.73, "gap_type": "indirect", "valence_top_at": "Γ", "conduction_bottom_at": "zone-boundary point k = (0, 0, 0.5)", "least_direct_gap_eV": 1.91, "gaps_to_the_conduction_edge_at_other_points_eV": {"zone-boundary point k = (0.5, 0, 0)": 2.0, "near k = (0.04, 0.28, 0.01)": 2.06}, "bowing_at_this_x_eV": 0.25, "end_members_gaps_in_this_structure_eV": {"Sb2S3": 1.82, "Sb2Se3": 1.47}, "mixing_energy_meV_per_atom": 2.5, "interaction_parameter_eV_per_shared_site": 0.044, "formation_energy_eV_per_atom": -0.314, "density_g_per_cm3": 4.7, "volume_Å3_per_atom": 25.02, "volume_above_vegards_law_percent": 0.0, "mean_nearest_neighbour_distances_Å": {"Sb–S": 2.57, "Sb–Se": 2.7}}, "structure": {"cell": {"a": 11.523, "b": 3.855, "c": 11.266}, "sites": [["Sb", "4c", 0.0292, 0.25, 0.1726], ["Sb", "4c", 0.3527, 0.25, 0.9645], [{"S": 0.896, "Se": 0.104}, "4c", 0.0503, 0.25, 0.6231], [{"S": 0.896, "Se": 0.104}, "4c", 0.2056, 0.25, 0.3084], [{"S": 0.896, "Se": 0.104}, "4c", 0.3759, 0.25, 0.5601]], "relaxed_in": "r²SCAN+rVV10", "starting_structure": "one between the relaxed Sb2S3 and Sb2Se3, both begun in the structure of Sb2S3, which is a measured one from the Crystallography Open Database"}, "ground_state": {"method": "r²SCAN+rVV10", "program": "dft", "energy_above_hull_meV_per_atom": 2}, "notes_on_the_results": {"notes": ["The distances are means over each shared site's 1 or 2 or 3 nearest atoms.", "The structure is the supercell's average, in Sb2S3's symmetry, and the atoms lie up to 0.15 Å from its sites. A learned potential took the relaxation's first steps, and DFT finished it.", "The formation energy is relative to rhombohedral Sb, orthorhombic S₈ and trigonal Se."]}, "run_times": {"this_property": ["r²SCAN+rVV10 single point, 2 runs (20 atoms): 5 s (12 k-points) and 15 s (20 k-points, spin-polarised) on 4 vCPUs (AMD EPYC).", "r²SCAN+rVV10 relaxation, 2 runs (20 atoms): 28 s (90 k-points, 5 steps) and 39 s (20 k-points, 8 steps) on 4 vCPUs.", "r²SCAN+rVV10 single point with band energies, 2 runs (20 atoms, 20 k-points): 4 s (bands at 17 k-points) and 9 s (bands at 59 k-points) on 16 vCPUs (AMD EPYC).", "r²SCAN+rVV10 single point with band energies, 2 runs (20 atoms, 20 k-points, bands at 8 k-points): 7 to 8 s each on 4 vCPUs (AMD EPYC).", "r²SCAN+rVV10+SOC single point with band energies (20 atoms, 12 k-points, bands at 13 k-points): 11 s on 16 vCPUs (AMD EPYC).", "The learned potential PET-MAD, first guess at the structure, which DFT may not use (20 atoms): 13 s on 4 vCPUs (Intel Xeon).", "r²SCAN+rVV10 single point, 3 runs (20 atoms): from 22 s (32 k-points) to 55 s (20 k-points, spin-polarised) on 4 vCPUs (Intel Xeon), summing to 1.8 min.", "r²SCAN+rVV10 relaxation, 3 runs: from 27 s (20 atoms, 20 k-points, 11 steps) to 2.7 min (80 atoms, 2×2×2 k-mesh, 10 steps) on 16 vCPUs (Intel Xeon), summing to 3.7 min.", "r²SCAN+rVV10 single point with band energies, 4 runs: from 16 s (20 atoms, 20 k-points, bands at 41 k-points) to 55 s (80 atoms, 1 k-point, bands at 7 k-points) on 16 vCPUs (Intel Xeon), summing to 2.0 min.", "r²SCAN+rVV10 single point with band energies, 2 runs (20 atoms, 4 k-points, bands at 5 k-points): 18 to 25 s each on 4 vCPUs (Intel Xeon).", "The learned potential PET-MAD, relaxations of the shaken end members, with the choice of their supercell (80 atoms): 40 s on 4 vCPUs (Intel Xeon).", "HSE06 single point with band energies, 2 runs (20 atoms, 32 k-points, bands at 5 k-points): 37 to 44 s each on 32 vCPUs (Intel Xeon).", "HSE06 single point with band energies, 2 runs (20 atoms, 4 k-points, bands at 5 k-points): 66 to 75 s each on 16 vCPUs (Intel Xeon).", "icet and the learned potential PET-MAD, search for a special quasirandom structure, and its relaxation to start DFT from (80 atoms): 50 s on 4 vCPUs (Intel Xeon).", "r²SCAN+rVV10+SOC single point with band energies, 2 runs (20 atoms, 4 k-points, bands at 5 k-points): 9 s each on 16 vCPUs.", "HSE06 single point with unfolded bands (80 atoms, 1 k-point, bands at 4 k-points): 36 min on 16 vCPUs (Intel Xeon).", "Together these used 13 vCPU-hours.", "Of these, the runs added for a random alloy's supercell (methods run: r²SCAN+rVV10, a learned potential, HSE06, r²SCAN+rVV10+SOC) used 13 vCPU-hours.", "A calculation may also rest on runs that weren't added for it.", "Its runs, timed or not, include those on its pure end members."]}}